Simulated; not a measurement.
{"formula": "Ag2Au6Zn3", "space_group": "C2/m", "property": "relaxed structure and formation energy", "method": {"name": "r²SCAN", "program": "dft", "known_error": "On alloys and other crystals with few anions or none in our tests, it missed measured formation enthalpies by 0.05 eV per atom and volumes by 1.5% on average. Its competing phases and elements may have used any of our builds. Put on one zero, their energies agreed within 0.13 meV per atom in nine of ten, but about one magnetic run in fifty ended in another state."}, "notes": ["A learned potential took the relaxation's first steps, and DFT finished it. No distortion of lower symmetry was looked for, except any that an order of spins or orbitals brings, so the crystal may be unstable against one.", "The values with spin–orbit coupling rest on a further run, with no atom moved. All the others leave it out.", "The hull is built from a list of measured and predicted phases of these elements, in the same method. Most of those were relaxed by a learned potential and then loosely by DFT, which in a few left the potential's cell as it was.", "In our tests the cohesive energies of 22 transition metals missed by 0.4 eV per atom on average, and a compound carries its elements' errors in proportion.", "The states at the Fermi level are averaged over about 0.1 eV.", "A label such as Au1 counts that element's sites, in the structure's order.", "The formation energy is relative to fcc Ag, fcc Au and hcp Zn.", "Our list of phases has no other structure of this formula, so none was compared."], "values": {"formation_energy_eV_per_atom": -0.14, "energy_above_hull_meV_per_atom": 26, "cohesive_energy_eV_per_atom": 2.93, "band_gap_eV": 0.0, "states_at_fermi_level_per_eV_per_atom": 0.25, "unenhanced_sommerfeld_coefficient_mJ_per_K2_per_mol_of_atoms": 0.58, "density_g_per_cm3": 14.56, "volume_Å3_per_atom": 16.52, "magnetic_order": "none", "formation_energy_with_spin_orbit_eV_per_atom": -0.144, "band_gap_with_spin_orbit_eV": 0.0, "states_at_fermi_level_with_spin_orbit_per_eV_per_atom": 0.25, "dimensions_of_bonding": 3, "is_polar": false, "nearest_neighbours_Å": {"Au–Zn": 2.67, "Ag–Zn": 2.75}, "neighbours": {"Ag": "4 Zn (2 at 2.75, 1 at 3.05 and 1 at 3.08 Å) and 8 Au at 2.81 to 2.91 Å [cuboctahedron]", "Au1": "4 Zn (2 at 2.67, 1 at 3.12 and 1 at 3.18 Å), 2 Ag at 2.81 Å and 6 Au at 2.84 to 2.96 Å", "Au2": "5 Zn (2 at 2.74, 2 at 2.76 and 1 at 3.15 Å), 3 Ag (2 at 2.85 and 1 at 2.90 Å) and 4 Au (1 at 2.86, 2 at 2.91 and 1 at 2.93 Å) [cuboctahedron]", "Au3": "4 Zn (2 at 2.74 and 2 at 2.85 Å), 3 Ag (2 at 2.89 and 1 at 2.91 Å) and 5 Au at 2.90 to 2.96 Å [cuboctahedron]", "Zn1": "10 Au (4 at 2.67, 4 at 2.85 and 2 at 3.18 Å) and 2 Ag at 3.05 Å", "Zn2": "8 Au (6 at 2.74 to 2.76 and 2 at 3.12 to 3.15 Å), 3 Ag (2 at 2.75 and 1 at 3.08 Å) and 1 Zn at 2.95 Å [cuboctahedron]"}, "shortest_distances_of_other_pairs_Å": {"Ag–Ag": 3.66}, "lowest_mixture_of_other_formulas": [{"formula": "AgAu2Zn", "space_group": "P4/mmm", "share_of_atoms": 0.727, "formation_energy_eV_per_atom": -0.162, "structure_is_by_analogy": true}, {"formula": "Au5Zn3", "space_group": "Ibam", "share_of_atoms": 0.182, "formation_energy_eV_per_atom": -0.192, "structure_is_from": "the Materials Project"}, {"formula": "Au3Zn", "space_group": "Cmce", "share_of_atoms": 0.091, "formation_energy_eV_per_atom": -0.149, "structure_is_from": "the Materials Project"}], "energy_above_that_mixture_meV_per_atom": 26}, "structure": {"cell": {"a": 9.6, "b": 3.656, "c": 10.772, "beta": 106}, "sites": [["Ag", "4i", 0.1929, 0, 0.2775], ["Au", "4i", 0.2927, 0, 0.9162], ["Au", "4i", 0.372, 0, 0.5433], ["Au", "4i", 0.4523, 0, 0.1875], ["Zn", "2a", 0, 0, 0], ["Zn", "4i", 0.0879, 0, 0.636]], "relaxed_in": "r²SCAN", "before_relaxation": {"source": "a calculated one from the Alexandria database", "space_group": "C2/m", "cell": {"a": 9.704, "b": 3.742, "c": 10.798, "beta": 106.22}, "sites": [["Ag", "4i", 0.1925, 0, 0.2774], ["Au", "4i", 0.2904, 0, 0.9153], ["Au", "4i", 0.372, 0, 0.5433], ["Au", "4i", 0.4539, 0, 0.1866], ["Zn", "2a", 0, 0, 0], ["Zn", "4i", 0.0888, 0, 0.6376]]}}, "notes_on_the_results": {"notes": ["The relaxed crystal is itself among the listed phases, one from Alexandria.", "No lower state came from starting with parallel spins."]}, "run_times": {"relaxation_and_ground_state": ["The learned potential PET-MAD, first guess at the structure, which DFT may not use (11 atoms): 17 s on 4 vCPUs (AMD EPYC).", "r²SCAN single point, 2 runs (11 atoms): 14 s (48 k-points, spin-polarised) and 16 s (200 k-points, light settings) on 4 vCPUs (AMD EPYC).", "r²SCAN single point, 3 runs (11 atoms): from 10 s (200 k-points, spin-polarised, light settings) to 14 s (540 k-points) on 16 vCPUs (AMD EPYC), summing to 36 s.", "r²SCAN relaxation, 2 runs (11 atoms): 20 s (200 k-points, 6 steps) and 36 s (540 k-points, 7 steps) on 16 vCPUs (AMD EPYC).", "r²SCAN single point with band energies (11 atoms, 288 k-points, bands at 314 k-points): 23 s on 16 vCPUs (AMD EPYC).", "r²SCAN single point with density of states (11 atoms, 135 k-points, 1,080-point k-mesh for the density of states): 17 s on 16 vCPUs (AMD EPYC).", "r²SCAN+SOC single point with density of states (11 atoms, 135 k-points, 1,080-point k-mesh for the density of states): 58 s on 16 vCPUs (AMD EPYC).", "Together these used 54 vCPU-minutes."]}}